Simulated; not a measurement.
{"formula": "Zr3Rh2Cu", "space_group": "P4/mmm", "property": "electric field gradients and quadrupole couplings", "method": {"name": "r²SCAN", "program": "dft", "known_error": "In our tests on 74 crystals, 83 quadrupole couplings of various elements lay typically 10% from the measured ones, and within 25% four times in five, though small ones can be far off."}, "notes": ["The gradients are for atoms at rest. Vzz is the tensor's principal value of largest size. A coupling is the size of eQVzz/h, for the isotope's tabulated quadrupole moment Q (Stone, IAEA, INDC(NDS)-0833, 2021). A site's number counts its element's sites in the structure's order."], "caution": "Some of these results are doubtful; see the notes after them.", "structure": {"cell": {"a": 3.304, "c": 9.629}, "sites": [["Zr", "1a", 0, 0, 0], ["Zr", "2g", 0, 0, 0.3339], ["Rh", "2h", 0.5, 0.5, 0.1663], ["Cu", "1d", 0.5, 0.5, 0.5]], "relaxed_in": "r²SCAN", "starting_structure": "a calculated one from the Alexandria database"}, "values": {"sites": {"Zr1": {"Vzz_1e21_V_per_m2": 1.42, "asymmetry": 0.0, "isotope": "91Zr", "quadrupole_coupling_size_MHz": 6.04, "highest_NQR_line_MHz": 1.81}, "Zr2": {"Vzz_1e21_V_per_m2": -0.58, "asymmetry": 0.0, "isotope": "91Zr", "quadrupole_coupling_size_MHz": 2.47, "highest_NQR_line_MHz": 0.741}, "Rh": {"Vzz_1e21_V_per_m2": -2.6, "asymmetry": 0.0}, "Cu": {"Vzz_1e21_V_per_m2": 1.87, "asymmetry": 0.0, "Vzz_axis": "along c", "isotope": "63Cu", "quadrupole_coupling_size_MHz": 9.95, "highest_NQR_line_MHz": 4.97}}}, "ground_state": {"method": "r²SCAN", "program": "dft", "energy_above_hull_meV_per_atom": 63, "magnetic_order": "none"}, "notes_on_the_results": {"notes": ["By Löwdin's projections, Cu's d orbitals hold 9.65 electrons, and dxy + dx²−y² − (dxz + dyz)/2 − dz² is −0.02, with z along the axis of Vzz. These counts move charge from anions to cations, so they compare only between sites with like neighbours, and to about 0.03 electron. A positive imbalance makes Vzz more positive, but uneven p orbitals, which aren't counted, often outweigh it.", "At Zr1, Zr2 and Rh, a coarser mesh of k-points may change the gradient by up to a quarter, or by 0.04 × 10²¹ V/m² where it is small."]}, "run_times": {"this_property": ["r²SCAN single point with electric field gradients (6 atoms, 3,888 k-points): 15 s on 16 vCPUs (AMD EPYC).", "r²SCAN single point with electric field gradients (6 atoms, 1,800 k-points): 22 s on 4 vCPUs (Intel Xeon).", "r²SCAN single point (6 atoms, 864 k-points): 21 s on 4 vCPUs (Intel Xeon).", "Together these used 6.9 vCPU-minutes."]}}